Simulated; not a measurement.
{"formula": "Cs2KAt3", "space_group": "P-3m1", "property": "electric field gradients and quadrupole couplings", "method": {"name": "r²SCAN+rVV10", "program": "dft", "known_error": "In our tests on 74 crystals, 83 quadrupole couplings of various elements lay typically 10% from the measured ones, and within 25% four times in five, though small ones can be far off."}, "notes": ["The gradients are for atoms at rest. Vzz is the tensor's principal value of largest size. A coupling is the size of eQVzz/h, for the isotope's tabulated quadrupole moment Q (Stone, IAEA, INDC(NDS)-0833, 2021). A site's number counts its element's sites in the structure's order.", "Spin–orbit coupling is left out, which can move the gradients at and beside At. In our tests it moved some heavy elements' by next to nothing, and Bi's in Bi₂Se₃ by over half.", "We haven't compared a gradient at At1 and At2 with measurement, so the known error doesn't cover it.", "The remaining notes are on the crystal's structure and ground state.", "Nearly all the compounds of At from which the hull is built are copies of like elements' compounds, so a missing competing phase is likelier than usual.", "Spin–orbit coupling, left out unless a result names it, is strong in At. In our r²SCAN tests it raised four astatides' formation energies by 0.2 eV per At atom, lowered KAtF₄'s by as much, and narrowed the astatides' gaps by up to 0.9 eV.", "The gap in r²SCAN+rVV10 is typically 20 to 30% too narrow, by our tests.", "With spin–orbit coupling a gap in r²SCAN+rVV10 is usually too narrow, so it needn't be nearer the real one than the gap without."], "structure": {"cell": {"a": 5.352, "c": 13.331}, "sites": [["Cs", "2d", "1/3", "2/3", 0.3224], ["K", "1a", 0, 0, 0], ["At", "1b", 0, 0, 0.5], ["At", "2d", "1/3", "2/3", 0.8557]], "relaxed_in": "r²SCAN+rVV10", "starting_structure": "a guess, made by putting other elements into another crystal's structure, with its cell estimated from like compounds, by learned potentials and a fit to DFT's volumes"}, "values": {"sites": {"Cs": {"Vzz_1e21_V_per_m2": -1.75, "asymmetry": 0.0, "isotope": "133Cs", "quadrupole_coupling_size_MHz": 0.145, "highest_NQR_line_MHz": 0.031}, "K": {"Vzz_1e21_V_per_m2": 0.46, "asymmetry": 0.0, "Vzz_axis": "along c", "isotope": "39K", "quadrupole_coupling_size_MHz": 0.677, "highest_NQR_line_MHz": 0.338}, "At1": {"Vzz_1e21_V_per_m2": 4.09, "asymmetry": 0.0}, "At2": {"Vzz_1e21_V_per_m2": -2.45, "asymmetry": 0.0}}}, "ground_state": {"method": "r²SCAN+rVV10", "program": "dft", "energy_above_hull_meV_per_atom": 33, "magnetic_order": "none"}, "run_times": {"this_property": ["r²SCAN+rVV10 single point with electric field gradients (6 atoms, 144 k-points): 25 s on 4 vCPUs (Intel Xeon)."]}}